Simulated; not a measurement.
{"step": "CH3C(O)CC(CH3)O* → CH3CCC(CH3)O* + O*", "face": "CoSi₂(110)", "about": "Part of a network of reactions for the thermal atomic layer deposition of CoSi2 on itself. The slab was cut from the crystal at rev-vdW-DF2's lattice (a = 5.349 Å), and is 7.6 Å thick, with its lowest 60% of atoms held and Co and Si outermost. In rev-vdW-DF2 its surface energy is 16% above that of the lowest face that was tried, (111), at chemical potentials midway between those of the film's equilibria with its two neighbouring solids. In rev-vdW-DF2's tests of this slab with Cl, CO and an adatom, a finer k-mesh than the energies' moved an energy of adsorption by up to 0.03 eV (1.8%), a wider cell (where the site was the same) by 0.02 eV (1.3%), and more held layers by 0.03 eV (1.8%), where the percentages are of those energies' mean size.", "method": "Plane-wave PAW DFT in our DFT code. rev-vdW-DF2 made the structures and vibrations, from starts that learned potentials proposed, and r²SCAN+rVV10, optB88-vdW and RPBE are single points on those structures. optB88-vdW is close kin to rev-vdW-DF2, so their agreement shows little, and RPBE has no dispersion, so it binds large fragments too weakly. A star marks what is adsorbed. Each fragment is alone in its cell on a clean face, where a film that grows is crowded and rough. Energies are electronic, with no zero-point energy unless they say so. The slab is Co30Si60, with its lowest 54 atoms held, in a cell of 1.21 nm² by 25 Å, with a dipole correction. Its k-mesh is 2×2 shifted for structures and 3×3 shifted for energies, which are extrapolated from a Gaussian smearing of 0.2 eV. Each energy had a search for lower electronic states. rev-vdW-DF2's also tested for a magnet, and the other methods have spin only where it found one. Wavenumbers are with the slab held still, so by the reduced mass the stretch of a bond to one of its atoms is too low, by up to about half where that atom is much the lighter. Reactants and products are each at their lowest found, and apart, from runs that aren't among those timed here. Atoms count as bonded within 1.22 times the sum of their covalent radii plus 0.1 Å, and hollows of different stacking aren't told apart.", "search": "The learned potential PET-MAD began 18 scans and 40 guesses with the bonds half made, and refined the lowest, which it also tried at 24 other places. Another learned potential climbed from 32 copies of the lowest tops. DFT tried 3 of the lowest paths, and a lower one may exist. Moves between sites and conformers are taken to be faster than the step. One calculator jumped between all these structures, which is the likely cause of any warning on its trajectory's energy.", "known_errors": ["Against 15 barriers of small molecules on Ru, Rh, Ir and NiAl, derived from measurements (three are those of functionals that match molecular beams, one of them RPBE), the mean absolute error was 0.41 eV (46% of the mean size) in rev-vdW-DF2, 0.50 (55%) in r²SCAN+rVV10, 0.35 (39%) in optB88-vdW and 0.16 (18%) in RPBE. On average rev-vdW-DF2 put the 7 from the gas 0.56 eV (77%) too low, the 5 splittings on the surface 0.29 eV (31%) too low and the 3 recombinations 0.28 eV (22%) too high. In rev-vdW-DF2, 29 differences between them of over 0.2 eV (0.87 on average) were 58% off, and 86% had the right sign. So rev-vdW-DF2 missed our pass mark (0.2 eV and 25%, with differences under 50% off and 85% right in sign). RPBE met it. Trends between faces are barely tested. No measured case had a halogen, a precursor or a large ligand, or was on Mo or a silicide.", "A random 162 steps were searched again on PET-MAD alone, about three times as hard and from another seed. In rev-vdW-DF2 its top was over 0.1 eV lower (about 14% of a typical barrier) in 24, and that much higher in 11. Only 10 of the lower ones were converged saddles that lead to the products, and those were at most 0.5 eV lower.", "As a test of the program alone, VASP made r²SCAN+rVV10 single points on the same structures for 1099 steps of smaller fragments without spin. Its barriers differed from our DFT code's by a mean 0.004 eV (0.6% of their mean size), and by at most 0.03."], "outcome": "The top is a saddle that was converged on DFT's forces, with a negative curvature along its mode. DFT relaxations from its two sides gave the structures before and after it. Those could stop at 0.05 eV/Å, so either may be a shelf and no true minimum.", "top_above_the_reactants_eV": {"rev-vdW-DF2": 0.58, "r²SCAN+rVV10": 0.54, "optB88-vdW": 0.68, "RPBE": 0.47, "range": "0.21 eV, 37% of their mean size (0.14 eV without RPBE)"}, "reaction_energy_eV": {"rev-vdW-DF2": -0.99, "r²SCAN+rVV10": -1.04, "optB88-vdW": -1.01, "RPBE": -1.11, "range": "0.12 eV, 12% of their mean size (0.05 eV without RPBE)", "signs": "agree"}, "rates": {"about": "By transition-state theory, at kT/h over the highest in free energy of the top and the two sides, with no tunnelling, diffusion or count of equivalent paths. Where two fragments meet, a constant is per site, and is to be multiplied by both coverages. The adsorbate's atoms vibrate harmonically on a rigid slab, with imaginary modes and those under 50 cm⁻¹ raised to that, which understates the entropy of what is loosely bound.", "°C": [200, 300, 400], "forward": {"rev-vdW-DF2_zero_point_change_to_the_top_eV": -0.05, "rev-vdW-DF2_prefactor_over_the_top_at_300_°C_per_s": "1.2e+13", "log10_rate_constant_per_s": {"rev-vdW-DF2": [7.4, 8.4, 9.2], "r²SCAN+rVV10": [7.8, 8.8, 9.5], "optB88-vdW": [6.2, 7.5, 8.4], "RPBE": [8.6, 9.4, 10.0], "range": [2.4, 1.9, 1.6], "range_without_RPBE": [1.6, 1.3, 1.1]}}, "backward": {"rev-vdW-DF2_zero_point_change_to_the_top_eV": -0.01, "rev-vdW-DF2_prefactor_over_the_top_at_300_°C_per_s": "3.0e+12", "log10_rate_constant_per_s": {"rev-vdW-DF2": [-4.0, -1.1, 0.9], "r²SCAN+rVV10": [-4.2, -1.3, 0.8], "optB88-vdW": [-5.4, -2.2, 0.0], "RPBE": [-4.2, -1.3, 0.8], "range": [1.4, 1.1, 0.9], "range_without_RPBE": [1.4, 1.1, 0.9]}}}, "in_rev-vdW-DF2": {"apart": {"CH3C(O)CC(CH3)O*": "O to 1 Si (×2); C to 1 Co and 1 Si; C to 1 Si", "CH3CCC(CH3)O*": "C to 1 Co and 1 Si; C to 1 Co; O to 1 Si", "O*": "O to 2 Si"}, "along_the_path": {"before": {"eV_against_the_top_on_the_structures_mesh": -0.34, "parting_C5–O6_Å": 1.42, "bonded": "C to 1 Co; O to 1 Si; C to 1 Co and 1 Si; O to 1 Co"}, "top": {"eV_against_the_top_on_the_structures_mesh": 0.0, "parting_C5–O6_Å": 1.72, "bonded": "C to 1 Co and 1 Si (×2); O to 2 Si; O to 1 Co"}, "after": {"eV_against_the_top_on_the_structures_mesh": -0.71, "parting_C5–O6_Å": 2.7, "bonded": "C to 1 Co; O to 2 Si; C to 1 Co and 1 Si; O to 1 Co"}}, "at_the_top": {"bonds_to_the_slab_Å": {"C5–Co(s)": [1.99], "C5–Si(s)": [2.34], "O6–Si(s)": [1.77, 1.88], "C7–Si(s)": [1.91], "C7–Co(s)": [2.08], "O13–Co(s)": [1.98]}, "own_bonds_Å": {"C1–C5": 1.5, "C5–O6": 1.72, "C5–C7": 1.42, "C7–C8": 1.45, "C8–C9": 1.5, "C8–O13": 1.27}, "bader_charge_e": -2.14, "bader_charges_e": {"C1": 0.06, "C5": -0.03, "O6": -1.37, "C7": -0.71, "C8": 0.79, "C9": 0.02, "O13": -1.09}, "work_function_eV": {"clean": 5.09, "with_it": 4.25}, "d_band_centre_of_the_bonded_atoms_when_clean_eV": -1.17, "largest_move_of_a_slab_atom_Å": 0.21, "wavenumbers_cm-1": "345i 69 133 140 158 174 235 249 261 285 305 375 406 445 534 558 608 652 826 971 985 991 1001 1048 1234 1335 1345 1357 1389 1411 1419 1435 1440 2932 2945 2999 3016 3019 3056", "structure_Å": "C1 0.00 0.00 2.94; H2 1.01 -0.14 3.36; H3 -0.13 1.07 2.72; H4 -0.76 -0.29 3.68; C5 -0.13 -0.82 1.69; O6 -1.65 -0.25 1.12; C7 0.29 -2.16 1.50; C8 0.99 -3.01 2.45; C9 0.80 -2.91 3.93; H10 0.97 -3.90 4.38; H11 -0.20 -2.55 4.19; H12 1.54 -2.22 4.36; O13 1.77 -3.93 2.03; Co(s) 1.15 -0.83 0.16; Si(s) -0.69 0.58 -0.11; Si(s) -3.18 -0.52 0.05; Si(s) 0.49 -3.03 -0.18; Co(s) 2.30 -4.34 0.17"}}, "doubts": ["Some of these results are doubtful; see the notes after them."], "notes_on_the_results": {"doubts": ["CH3C(O)CC(CH3)O* moves distant atoms of the slab by up to 0.45 Å, so its energy may include a change of the face itself."]}, "run_times": ["a search for a fragment's poses with the learned potential PET-MAD (103 atoms): 1,665 s on 16 vCPUs (Intel Xeon).", "a search for a step's saddles with the learned potential PET-MAD (103 atoms): 944 s on 16 vCPUs (AMD EPYC).", "rev-vdW-DF2 search for a saddle and its ends in our DFT code, with the learned potential PET-MAD choosing the steps, 2 runs (103 atoms): 843 to 976 s each on 16 vCPUs (AMD EPYC, Intel Xeon).", "rev-vdW-DF2 relaxation of a slab in our DFT code (90 atoms): 25 s on 16 vCPUs (AMD EPYC).", "rev-vdW-DF2 single point on a slab in our DFT code, with a search for lower electronic states, 3 runs (90 to 103 atoms): 59 to 470 s each on 16 vCPUs (AMD EPYC, Intel Xeon).", "r²SCAN+rVV10 single point on a slab in our DFT code, with a search for lower electronic states, 2 runs (90 to 103 atoms): 132 to 168 s each on 16 vCPUs (AMD EPYC).", "optB88-vdW single point on a slab in our DFT code, with a search for lower electronic states, 2 runs (90 to 103 atoms): 84 to 154 s each on 16 vCPUs (AMD EPYC, Intel Xeon).", "RPBE single point on a slab in our DFT code, with a search for lower electronic states, 2 runs (90 to 103 atoms): 38 s each on 16 vCPUs (AMD EPYC).", "searches for saddles and their ends with a learned potential, and not DFT (103 atoms): 27 s on one shared H100.", "rev-vdW-DF2 force constants of an adsorbate by finite differences in our DFT code, 3 runs (103 atoms): 317 to 624 s each on 16 vCPUs (AMD EPYC, Intel Xeon)."]}